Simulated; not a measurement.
{"formula": "Rb2BaO2", "space_group": "P2_1/c", "property": "band gap", "method": {"name": "HSE06, without phonons or spin–orbit coupling, but for the values that name the coupling", "program": "dft", "known_error": "In our tests on 150 semiconductors to which it gave 1 to 4 eV, HSE06 missed the measured gap by 0.3 eV on average, and was up to about 1 eV too narrow in ionic ones."}, "notes": ["Coordinates of k are in the reciprocal axes of the conventional cell."], "caution": "The crystal's structure or ground state is in some doubt; see the notes after the results.", "structure": {"cell": {"a": 9.797, "b": 7.301, "c": 7.023, "beta": 93.11}, "sites": [["Rb", "4e", 0.0119, 0.254, 0.0092], ["Rb", "4e", 0.3256, 0.6657, 0.45], ["Ba", "4e", 0.3602, 0.132, 0.3675], ["O", "4e", 0.15, 0.5292, 0.7442], ["O", "4e", 0.4499, 0.0772, 0.7135]], "relaxed_in": "r²SCAN+rVV10", "starting_structure": "a calculated one from the Alexandria database"}, "values": {"band_gap_eV": 2.92, "gap_type": "direct", "valence_top_at": "Γ", "conduction_bottom_at": "Γ", "least_direct_gap_eV": 2.92, "band_gap_with_spin_orbit_eV": 2.91}, "ground_state": {"method": "r²SCAN+rVV10", "program": "dft", "energy_above_hull_meV_per_atom": 33, "band_gap_eV": 1.97, "magnetic_order": "none"}, "notes_on_the_results": {"notes": ["The valence bands are as high at a point near k = (0.5, 0.14, 0), to within 0.01 eV.", "The gap with spin–orbit coupling is HSE06's, less the 0.01 eV that the coupling takes from the gap in r²SCAN on this structure.", "The remaining notes are on the crystal's structure and ground state.", "Learned potentials relaxed some other structures of this formula and put them higher, and DFT didn't calculate them, so one may still be lower."]}, "run_times": {"this_property": ["HSE06 single point with band energies (20 atoms, 24 k-points, bands at 5 k-points): 39 s on 32 vCPUs (AMD EPYC).", "r²SCAN single point (20 atoms, 24 k-points): 15 s on 4 vCPUs (Intel Xeon).", "r²SCAN single point (20 atoms, 90 k-points): 20 s on 16 vCPUs (Intel Xeon).", "r²SCAN single point with band energies, 2 runs (20 atoms, 24 k-points): 17 s (bands at 15 k-points) and 23 s (bands at 69 k-points) on 16 vCPUs (Intel Xeon).", "r²SCAN+SOC single point with band energies (20 atoms, 24 k-points, with a search for the band edges over many further k-points): 41 s on 16 vCPUs (Intel Xeon).", "Together these used 49 vCPU-minutes.", "Of these, the runs added for a study of the band edges with spin–orbit coupling (methods run: r²SCAN, r²SCAN+SOC) used 28 vCPU-minutes.", "A calculation may also rest on runs that weren't added for it."]}}